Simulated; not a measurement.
{"material": "amorphous SiO₂/largely crystalline HfO₂ with an oxide layer of 75% Nb and 25% Ac", "family": "dipole layers between amorphous silica and largely crystalline hafnia", "design": {"dopant": "Ac", "codopant": "Nb", "share": 75}, "added_cations_1e14_per_cm2": {"Ac": 1.81, "Nb": 5.44}, "method": "Learned potentials made this structure. NEP89 quenched the two films, and PET-MAD relaxed them, and then, with every mass set to 25 u, melted the middle of the stack at 5000 K, held it at 3200 K for 4.5 ps, cooled it to 1400 K in 9 ps and then to 100 K, and relaxed it. r²SCAN at 500 eV (PAW, Γ point, dipole correction) then relaxed it for up to 12 steps, towards 0.12 eV/Å. Atoms tagged 0 stayed where the potentials put them, and those tagged 2 moved as one body. The undoped stacks' and crystalline oxides' values were calculated beforehand in the DFT code, with the same PAW files. A threshold shift is the vacuum step of a blank, which is the same stack with a layer of HfO₂, less this stack's.", "check_against_measurements": "This method missed its check: for six elements, differences between mean shifts were 0.32 V off, where 0.25 was allowed and predicting no change gives 0.44. That supports a large change's direction, and not its size. The other quantities are unchecked. No measured shift was compared for Ac. No measured shift was compared for Nb.", "limits": "There is no silicon channel, gate metal or fixed charge, and the layer was put at the interface by hand. The potentials have no explicit long-range electrostatics. PET-MAD's energies favour large dipoles more than r²SCAN's do, so it probably exaggerates differences between layers. The slab's free faces can set its gap. The melt's height is fixed by an assumed volume for each oxide, which the added thickness mostly repeats.", "note": "This is one small glass. Its step scatters from glass to glass by 0.6 to 1.2 V, depending on the layer, so only the mean of many is a prediction. A state's shares are as the DFT code divides it among the atoms, and another division would give other shares.", "zero_of_the_shifts": "The blank only adds HfO₂ to HfO₂, which should shift nothing, yet its vacuum step lies 0.26 ± 0.05 V from that of the stack with no layer, for an unknown cause. So the zero of these shifts is unsure by about that much, and those from the blank were mostly more negative than the measured ones. This layer's mean shift is negative from the blank and positive from the stack with no layer, so the calculation doesn't show which way it moves a threshold.", "threshold_shift_of_all_cells_V": {"mean": -0.181, "standard_error": 0.074, "cells": 128, "mean_from_the_stack_with_no_layer": 0.084}, "r2SCAN": {"vacuum_step_hafnia_less_silica_eV": -2.478, "slab_gap_eV": 2.868, "highest_filled_state_shares": {"O": 0.95, "Si": 0.02, "Hf": 0.0, "Nb": 0.01, "Ac": 0.02}, "lowest_empty_state_shares": {"O": 0.31, "Si": 0.0, "Hf": 0.05, "Nb": 0.63, "Ac": 0.0}, "threshold_shift_V": 0.093, "largest_force_left_eV_per_angstrom": 0.064, "dopants": {"Ac": {"effective_coordination_number": 5.0, "oxygen_bond_angstrom": 2.503, "share_of_its_oxygens_on_Si": 0.2, "share_of_its_oxygens_on_Hf": 0.5}, "Nb": {"effective_coordination_number": 4.93, "oxygen_bond_angstrom": 1.945, "share_of_its_oxygens_on_Si": 0.13, "share_of_its_oxygens_on_Hf": 0.74}}, "Si_O_Si_bridges": 44, "oxygens_on_one_Si": 8, "O_O_bonds": 0}, "structure_from_the_learned_potentials": {"cell_angstrom": [10.5, 10.5, 30.0], "elements": "O Si Si Si O O O Si O O O Si Si O Si O Si Si Si O Si O O Si O O O Si Si O O O O O Si O O Si O O Si O O O O Si O O Si O O O O Si O Si O O O Si Si O O Si O O O O O O O O Hf O O Hf O O O O Hf O O Hf Hf O Hf O O O Hf O Hf O O O O O Hf O Hf O O O Hf O O Hf O O Hf Hf O O Hf O O O O Hf Hf O O O O Hf O Hf O O Hf O O O Hf O O O Hf O Hf O O Hf O O O O O Nb O O O O O Ac O O Ac O O O Nb Nb Nb Nb O O Nb O", "tags": "11100011111001000110111001011001110001011000001100101011000001110010000121212211121221122211111221212111221211112122221122111122221211222222112111111111111111111111111111", "positions_angstrom": [[8.626, 9.829, 16.43], [4.362, 4.182, 11.583], [6.377, 7.434, 9.254], [1.159, 3.825, 6.065], [6.919, 7.622, 6.08], [6.469, 1.469, 6.302], [10.113, 4.052, 9.96], [8.926, 3.508, 10.952], [9.866, 10.412, 12.941], [7.817, 0.443, 11.307], [5.495, 8.562, 9.985], [8.874, 3.632, 6.39], [10.361, 4.846, 8.565], [4.284, 2.931, 12.622], [3.841, 4.795, 5.868], [1.033, 4.197, 7.651], [7.846, 0.888, 6.979], [7.201, 1.203, 9.99], [4.702, 9.973, 10.002], [4.77, 3.497, 5.47], [7.126, 5.723, 11.748], [10.112, 0.801, 10.334], [1.868, 9.614, 13.182], [8.081, 8.376, 6.964], [1.217, 0.791, 8.301], [5.825, 4.802, 11.776], [1.856, 8.238, 7.482], [2.531, 9.29, 11.744], [0.61, 10.396, 9.487], [8.982, 2.022, 6.684], [10.392, 9.069, 8.934], [2.529, 6.703, 14.212], [8.433, 4.789, 11.779], [3.305, 5.286, 12.082], [2.26, 1.358, 7.199], [3.602, 4.779, 7.468], [3.718, 9.927, 8.692], [9.332, 0.851, 11.749], [2.317, 4.683, 5.276], [7.68, 2.768, 10.159], [4.82, 2.845, 14.171], [7.567, 8.204, 8.524], [1.594, 2.268, 6.05], [10.159, 4.002, 5.438], [4.715, 6.122, 5.547], [6.066, 3.047, 6.353], [4.758, 7.431, 13.067], [5.623, 0.817, 9.958], [0.318, 7.854, 7.958], [0.245, 6.421, 8.731], [1.643, 9.851, 10.557], [8.157, 9.908, 6.423], [6.271, 3.519, 14.369], [4.162, 3.597, 8.41], [0.856, 0.332, 15.128], [3.273, 6.735, 12.8], [7.372, 3.883, 5.828], [3.384, 2.216, 8.011], [7.768, 0.681, 8.565], [3.17, 9.232, 7.316], [5.41, 7.195, 6.557], [4.084, 3.836, 10.01], [7.06, 6.489, 10.336], [0.451, 9.745, 13.957], [5.585, 6.609, 8.072], [2.811, 0.039, 6.422], [3.953, 10.005, 11.442], [9.612, 7.793, 6.837], [8.996, 4.578, 7.713], [4.389, 8.449, 6.625], [5.712, 3.369, 7.924], [2.607, 7.686, 11.659], [4.187, 0.047, 24.295], [4.211, 7.003, 18.867], [5.659, 0.048, 22.91], [3.23, 0.002, 20.638], [2.894, 8.804, 24.667], [8.179, 7.046, 22.716], [6.989, 8.912, 20.755], [4.365, 5.278, 20.705], [3.464, 3.625, 17.161], [8.182, 3.547, 22.717], [9.535, 8.788, 20.931], [4.187, 3.548, 24.298], [6.771, 5.3, 23.202], [5.45, 1.518, 17.226], [3.068, 3.511, 20.664], [5.654, 7.048, 22.908], [0.088, 1.797, 24.718], [0.087, 8.799, 24.721], [5.697, 1.795, 19.368], [1.754, 3.463, 19.053], [0.479, 1.852, 19.468], [7.448, 0.684, 18.823], [1.852, 5.227, 21.079], [2.934, 0.048, 22.71], [5.335, 8.796, 24.723], [10.074, 5.797, 17.184], [9.439, 3.547, 24.298], [1.741, 8.776, 20.995], [1.52, 5.302, 23.196], [9.509, 1.926, 20.864], [2.701, 1.781, 17.013], [2.143, 5.109, 17.301], [1.524, 1.799, 23.195], [0.403, 7.051, 22.905], [3.853, 3.642, 15.248], [6.774, 1.798, 23.203], [1.762, 1.793, 21.066], [1.848, 0.092, 19.049], [5.535, 8.586, 19.226], [8.362, 7.168, 20.436], [5.659, 3.548, 22.911], [6.986, 1.772, 21.045], [1.523, 8.8, 23.194], [0.408, 0.049, 22.904], [0.086, 5.299, 24.721], [5.332, 5.299, 24.724], [9.583, 5.536, 20.186], [9.411, 7.932, 16.446], [9.437, 7.048, 24.298], [8.185, 0.042, 22.718], [5.26, 4.922, 17.451], [4.79, 1.27, 14.626], [1.344, 6.917, 19.159], [8.374, 0.112, 20.65], [2.932, 3.55, 22.714], [9.442, 0.045, 24.297], [8.145, 5.3, 24.672], [8.148, 1.8, 24.673], [0.425, 8.845, 19.369], [2.892, 5.304, 24.667], [4.37, 3.388, 19.043], [4.774, 10.5, 19.309], [6.772, 8.798, 23.201], [2.927, 7.057, 22.712], [0.406, 3.55, 22.906], [2.895, 1.801, 24.666], [4.184, 7.05, 24.296], [5.336, 1.798, 24.724], [2.936, 6.97, 20.574], [6.109, 9.44, 14.767], [8.145, 8.797, 24.674], [8.432, 3.711, 20.539], [9.794, 0.095, 19.175], [9.439, 2.441, 12.081], [8.139, 2.294, 16.452], [7.096, 5.322, 21.039], [9.77, 3.508, 18.895], [6.196, 7.616, 14.325], [6.933, 3.682, 19.115], [10.4, 8.442, 14.732], [7.303, 6.704, 13.019], [4.192, 8.642, 20.802], [7.877, 7.043, 15.628], [3.008, 7.184, 16.36], [4.263, 1.797, 20.906], [3.327, 9.79, 16.257], [7.268, 4.594, 16.042], [6.779, 6.828, 19.052], [0.866, 8.944, 17.27], [9.228, 7.885, 18.587], [8.738, 0.888, 17.363], [5.104, 0.051, 16.09], [5.657, 5.258, 19.297], [1.667, 0.264, 16.796], [0.133, 1.438, 17.382], [5.262, 6.647, 15.531], [0.483, 5.153, 18.618], [5.719, 9.166, 17.327]]}, "structure_after_r2SCAN": {"cell_angstrom": [10.5, 10.5, 30.0], "elements": "O Si Si Si O O O Si O O O Si Si O Si O Si Si Si O Si O O Si O O O Si Si O O O O O Si O O Si O O Si O O O O Si O O Si O O O O Si O Si O O O Si Si O O Si O O O O O O O O Hf O O Hf O O O O Hf O O Hf Hf O Hf O O O Hf O Hf O O O O O Hf O Hf O O O Hf O O Hf O O Hf Hf O O Hf O O O O Hf Hf O O O O Hf O Hf O O Hf O O O Hf O O O Hf O Hf O O Hf O O O O O Nb O O O O O Ac O O Ac O O O Nb Nb Nb Nb O O Nb O", "tags": "11100011111001000110111001011001110001011000001100101011000001110010000121212211121221122211111221212111221211112122221122111122221211222222112111111111111111111111111111", "positions_angstrom": [[8.418, 9.902, 16.298], [4.297, 4.249, 11.537], [6.358, 7.456, 9.244], [1.159, 3.825, 6.065], [6.919, 7.622, 6.08], [6.469, 1.469, 6.302], [10.134, 4.041, 9.958], [8.926, 3.502, 10.919], [9.806, 10.357, 12.815], [7.734, 0.468, 11.296], [5.498, 8.6, 9.984], [8.874, 3.632, 6.39], [10.361, 4.846, 8.565], [4.014, 3.055, 12.594], [3.841, 4.795, 5.868], [1.033, 4.197, 7.651], [7.846, 0.888, 6.979], [7.166, 1.23, 9.958], [4.692, 10.005, 9.994], [4.77, 3.497, 5.47], [7.083, 5.678, 11.708], [9.979, 0.831, 10.235], [1.853, 9.753, 13.205], [8.081, 8.376, 6.964], [1.217, 0.791, 8.301], [5.817, 4.705, 11.768], [1.856, 8.238, 7.482], [2.482, 9.432, 11.743], [0.55, 10.435, 9.468], [8.982, 2.022, 6.684], [10.392, 9.069, 8.934], [2.542, 6.793, 14.121], [8.42, 4.792, 11.725], [3.335, 5.473, 11.912], [2.26, 1.358, 7.199], [3.602, 4.779, 7.468], [3.718, 9.927, 8.692], [9.266, 0.856, 11.683], [2.317, 4.683, 5.276], [7.676, 2.783, 10.125], [4.487, 2.947, 14.152], [7.567, 8.204, 8.524], [1.594, 2.268, 6.05], [10.159, 4.002, 5.438], [4.715, 6.122, 5.547], [6.066, 3.047, 6.353], [4.729, 7.591, 12.931], [5.588, 0.862, 9.916], [0.318, 7.854, 7.958], [0.245, 6.421, 8.731], [1.571, 10.046, 10.611], [8.157, 9.908, 6.423], [5.94, 3.563, 14.422], [4.162, 3.597, 8.41], [0.597, 0.489, 15.034], [3.246, 6.874, 12.696], [7.372, 3.883, 5.828], [3.384, 2.216, 8.011], [7.768, 0.681, 8.565], [3.17, 9.232, 7.316], [5.41, 7.195, 6.557], [4.048, 3.847, 9.991], [6.988, 6.482, 10.33], [0.386, 9.818, 13.896], [5.585, 6.609, 8.072], [2.811, 0.039, 6.422], [3.932, 10.077, 11.429], [9.612, 7.793, 6.837], [8.996, 4.578, 7.713], [4.389, 8.449, 6.625], [5.712, 3.369, 7.924], [2.501, 7.831, 11.615], [3.825, 0.167, 24.177], [3.91, 7.048, 18.852], [5.297, 0.168, 22.792], [2.923, 0.122, 20.532], [2.532, 8.924, 24.549], [7.817, 7.166, 22.598], [6.663, 9.032, 20.667], [4.035, 5.349, 20.638], [3.115, 3.772, 17.102], [7.82, 3.667, 22.599], [9.214, 8.926, 20.843], [3.825, 3.667, 24.18], [6.409, 5.42, 23.083], [5.254, 1.469, 17.117], [2.774, 3.606, 20.551], [5.292, 7.168, 22.79], [-0.274, 1.917, 24.6], [-0.275, 8.918, 24.602], [5.417, 1.884, 19.237], [1.509, 3.57, 18.897], [0.172, 1.991, 19.351], [7.152, 0.724, 18.714], [1.5, 5.317, 20.944], [2.571, 0.168, 22.591], [4.973, 8.916, 24.605], [9.789, 5.921, 17.12], [9.077, 3.667, 24.18], [1.417, 8.904, 20.913], [1.158, 5.422, 23.078], [9.171, 2.066, 20.726], [2.475, 1.87, 17.02], [1.854, 5.317, 17.246], [1.162, 1.919, 23.076], [0.041, 7.171, 22.787], [3.471, 3.712, 15.196], [6.412, 1.917, 23.085], [1.428, 1.929, 20.96], [1.566, 0.215, 18.966], [5.198, 8.678, 19.143], [8.05, 7.316, 20.309], [5.297, 3.668, 22.793], [6.643, 1.879, 20.924], [1.161, 8.92, 23.075], [0.046, 0.169, 22.786], [-0.277, 5.419, 24.602], [4.97, 5.419, 24.606], [9.234, 5.673, 20.131], [9.289, 8.045, 16.346], [9.075, 7.168, 24.179], [7.823, 0.161, 22.599], [4.892, 5.087, 17.349], [4.418, 1.347, 14.53], [1.026, 7.062, 19.103], [8.062, 0.237, 20.537], [2.569, 3.67, 22.595], [9.08, 0.165, 24.179], [7.783, 5.42, 24.553], [7.786, 1.92, 24.554], [0.125, 8.987, 19.285], [2.529, 5.424, 24.549], [4.111, 3.491, 18.939], [4.495, 10.603, 19.248], [6.41, 8.918, 23.083], [2.565, 7.177, 22.593], [0.044, 3.67, 22.787], [2.533, 1.921, 24.548], [3.822, 7.17, 24.178], [4.973, 1.917, 24.605], [2.6, 7.072, 20.485], [5.945, 9.544, 14.752], [7.783, 8.917, 24.556], [8.125, 3.877, 20.408], [9.508, 0.231, 19.083], [9.411, 2.433, 12.062], [7.87, 2.357, 16.356], [6.724, 5.427, 20.921], [9.532, 3.678, 18.816], [6.155, 7.712, 14.191], [6.669, 3.828, 18.951], [10.362, 8.506, 14.679], [7.234, 6.65, 12.991], [3.856, 8.746, 20.702], [7.755, 7.22, 15.5], [3.052, 7.34, 16.27], [3.945, 1.912, 20.796], [2.981, 9.93, 16.009], [7.041, 4.741, 15.983], [6.468, 6.948, 18.938], [0.61, 9.087, 17.224], [8.942, 8.02, 18.501], [8.473, 0.956, 17.249], [4.819, 0.118, 15.914], [5.321, 5.38, 19.209], [1.424, 0.379, 16.704], [-0.147, 1.559, 17.285], [5.245, 6.644, 15.313], [0.251, 5.291, 18.52], [5.047, 9.054, 17.208]]}, "run_times": ["melt and quench of 2 cells with the learned potential PET-MAD, 64 runs (170 atoms): 3,037 to 6,193 s each on 4 vCPUs (AMD EPYC, Intel Xeon).", "r²SCAN relaxation, 128 runs (170 atoms): 350 to 2,711 s each on 16 vCPUs (AMD EPYC, Intel Xeon).", "HSE06 single point, 4 runs (170 atoms): 1,071 to 3,193 s each on 16 vCPUs (AMD EPYC, Intel Xeon)."]}